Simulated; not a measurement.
{"formula": "Sn2TeS", "space_group": "Pmc2_1", "property": "spin–orbit splittings at the band edges", "method": {"name": "r²SCAN with spin–orbit coupling", "program": "dft", "known_error": "In our tests on 11 semiconductors with no atom heavier than tellurium, r²SCAN's split-off energies were typically 5% under the measured ones (in Carrier and Wei, arXiv:cond-mat/0403409), while its gaps are usually too narrow, and its spin splittings have had only one test against measurement (Sakano et al., arXiv:1205.3005)."}, "notes": ["The bands, and so the gap, were made self-consistent with spin–orbit coupling, with no atom moved.", "Coordinates of k are in the reciprocal axes of the conventional cell."], "caution": "The crystal's structure or ground state is in some doubt; see the notes after the results.", "structure": {"cell": {"a": 4.171, "b": 4.746, "c": 11.67}, "sites": [["Sn", "2a", 0, 0.0867, 0], ["Sn", "2b", 0.5, 0.3111, 0.2374], ["Te", "2a", 0, 0.2542, 0.7498], ["S", "2b", 0.5, 0.252, 0.4581]], "relaxed_in": "r²SCAN+rVV10", "starting_structure": "a calculated one from the Open Quantum Materials Database"}, "values": {"r²SCAN_gap_without_the_coupling_eV": 0.34, "r²SCAN_gap_with_the_coupling_eV": 0.32, "valence_top_at": "near k = (0, 0.49, 0)", "conduction_bottom_at": "near k = (0.49, 0, 0)", "valence_spin_splitting_meV": 10, "valence_spin_splitting_coefficient_α_eV_Å": 0.35, "conduction_spin_splitting_meV": 14, "conduction_spin_splitting_coefficient_α_eV_Å": 0.46}, "ground_state": {"method": "r²SCAN+rVV10", "program": "dft", "energy_above_hull_meV_per_atom": 43, "magnetic_order": "none"}, "notes_on_the_results": {"notes": ["Without the coupling, neither edge is a threefold level that lies clear of the other bands, so no split-off energy is given.", "Spins at the valence edge: the band's two branches lie 9.5 meV apart. The edge lies 0.014 Å⁻¹ from the zone-boundary point k = (0, 0.5, 0), where time reversal makes them meet, and 2.8 meV higher than the band there. Near that point they part by 2αk, with a linear coefficient α of 0.35 eV Å along [0 1 0], 0.27 along [1 0 0], and next to nothing at right angles to both. The spins turn the opposite way to k as k goes round the point, in Dresselhaus's pattern. Their component along any one axis makes up at most 62% of their squared length, with each direction of k weighted by its splitting squared. Rashba's pattern makes up 1% of the spins' squared length, with the same weights.", "Spins at the conduction edge: the band's two branches lie 14 meV apart. The edge lies 0.016 Å⁻¹ from the zone-boundary point k = (0.5, 0, 0), where time reversal makes them meet, and 3.0 meV lower than the band there. Near that point they part by 2αk, with a linear coefficient α of 0.46 eV Å along [1 0 0], 0.14 along [0 1 0], and next to nothing at right angles to both. The spins keep mostly to one axis, along [0 1 0]. Their component along it makes up 91% of their squared length, with each direction of k weighted by its splitting squared. Rashba's pattern makes up 78% of the spins' squared length, with the same weights.", "The remaining notes are on the crystal's structure and ground state.", "In r²SCAN+rVV10, a gap as narrow as this crystal's is often half the real one, or less."]}, "run_times": {"this_property": ["r²SCAN single point, 2 runs (8 atoms): 13 s (40 k-points) and 20 s (168 k-points) on 4 vCPUs (Intel Xeon).", "r²SCAN single point with band energies (8 atoms, 100 k-points, bands at 125 k-points): 7 s on 16 vCPUs (AMD EPYC).", "r²SCAN single point with band energies (8 atoms, 100 k-points, bands at 18 k-points): 22 s on 4 vCPUs (Intel Xeon).", "r²SCAN+SOC single point with band energies (8 atoms, 72 k-points, with a search for the band edges over many further k-points): 32 s on 16 vCPUs (AMD EPYC).", "Together these used 14 vCPU-minutes."]}}